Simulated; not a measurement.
{"formula": "ScIn", "space_group": "P4/mmm", "property": "a calculation that gave no result", "of": {"calculation": "magnetocrystalline anisotropy", "settings": {"functional": "r2SCAN", "self-consistent": false}}, "method": {"name": "magnetocrystalline anisotropy, for the crystal as relaxed in r²SCAN", "program": "dft"}, "notes": ["The remaining notes are on the crystal's structure and ground state.", "r²SCAN can give a metal moments that are too large, or that the real one lacks, and can choose the wrong order."], "caution": "The crystal's structure or ground state is in some doubt; see the notes after the results.", "structure": {"cell": {"a": 3.195, "c": 4.365}, "sites": [["Sc", "1a", 0, 0, 0], ["In", "1d", 0.5, 0.5, 0.5]], "relaxed_in": "r²SCAN", "starting_structure": "a calculated one from the Materials Project"}, "ground_state": {"method": "r²SCAN", "program": "dft", "energy_above_hull_meV_per_atom": 0, "magnetic_order": "antiferromagnetic"}, "notes_on_the_results": {"notes": ["The anisotropy is not settled, since the spins' response to spin–orbit coupling could not be solved.", "The remaining notes are on the crystal's structure and ground state.", "Learned potentials relaxed some other structures of this formula and put them higher, and DFT didn't calculate them, so one may still be lower."]}, "run_times": {"this_calculation": ["r²SCAN single point with force-theorem magnetic anisotropy, stopped by an error (4 atoms, 432 k-points, spin-polarised): 10 s on 16 vCPUs (AMD EPYC)."]}}